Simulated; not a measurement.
{"formula": "Ba3Ta4MoO15", "space_group": "P4/mbm", "property": "altermagnetism and spin splitting", "method": {"name": "r²SCAN+U (U = 2.7 eV on Mo)", "program": "The DFT code and BoltzTraP2 26.3.1", "known_error": "Its classing of a given order agreed with a second analysis for all 137 antiferromagnets in our tests, and r²SCAN overstated the largest splitting by 40% in the one metal that we set against photoemission (Yang et al., arXiv:2405.12575)."}, "notes": ["These values belong to the calculated collinear order, which may well not be the real one, and another order would have others.", "The remaining notes are on the crystal's structure and ground state.", "r²SCAN+U can choose the wrong magnetic order, or give one to a crystal that really has none."], "caution": "The crystal's structure or ground state is in some doubt; see the notes after the results.", "values": {"is_altermagnet": true, "largest_spin_moment_within_a_sphere_μB": 1.14, "wave_type": "d", "mean_splitting_in_the_top_1_eV_of_filled_states_eV": 0.0, "mean_splitting_in_the_bottom_1_eV_of_empty_states_eV": 0.007, "largest_splitting_in_those_filled_states_eV": 0.002, "largest_spin_polarisation_of_a_current_percent": null, "is_clearly_below_other_sorts_of_order": false, "best_other_order_less_best_altermagnet_meV_per_magnetic_atom": 0.2}, "structure": {"cell": {"a": 12.681, "c": 3.954}, "sites": [["Ba", "2a", 0, 0, 0], ["Ba", "4g", 0.1692, 0.6692, 0], ["Ta", "8j", 0.0736, 0.2153, 0.5], ["Mo", "2c", 0, 0.5, 0.5], ["O", "2d", 0, 0.5, 0], ["O", "4h", 0.283, 0.783, 0.5], ["O", "8i", 0.0811, 0.2052, 0], ["O", "8j", 0.0089, 0.6605, 0.5], ["O", "8j", 0.0663, 0.8598, 0.5]], "relaxed_in": "r²SCAN+U (U = 2.7 eV on Mo)", "starting_structure": "a calculated one from the Open Quantum Materials Database"}, "ground_state": {"method": "r²SCAN+U", "program": "dft", "energy_above_hull_meV_per_atom": 17, "magnetic_order": "antiferromagnetic", "kind_of_order_is_decided_in_this_method": false}, "notes_on_the_results": {"notes": ["In the calculated order, spins are parallel out to 7.91 Å, and opposed in all of the Mo–Mo pairs at 8.97 Å and in all at 9.80 Å. The real crystal's pattern can be another.", "It is an altermagnet, of d-wave type. No translation or inversion takes one spin's atoms to the other's, but a fourfold rotation does. So the two spins' bands are split, with a sign that changes across two surfaces through Γ. Of the orders that were searched, the best that isn't an altermagnet lies within 4 meV per Mo of it, which is too close to rank. That compares the best order of each sort on the structure and k-points of the search's rougher runs, and so leaves out what each gains by relaxing. The two oppose about the same shares of the near pairs of spins, so a list of orders by those shares may show them as one. An order that alternates from cell to cell is no altermagnet. For each of the 5 distinct ways to double the cell, the one that is most like this order was also run, with no atom moved from this order's own relaxed structure. The lowest of those, which alternates across the (100) planes, lies within 4 meV per Mo of it, which is too close to rank. The energy that is given for the best other order counts the lowest of the doubled cells too.", "The splittings leave out spin–orbit coupling, and are between each band and the same band of the other spin at its k-point. A mean splitting is over a mesh of 251 k-points that is skewed to keep off the planes where symmetry allows no splitting. Bands are paired in order of energy, which understates a splitting where they cross. By BoltzTraP2, at 300 K and with one relaxation time for both spins, a current is polarised by 0% at most, which is less than the k-mesh resolves. The k-mesh may not resolve this, with under 0.05 states per eV per atom at the Fermi level. The figure isn't given as a value.", "The remaining notes are on the crystal's structure and ground state.", "The magnetic order is undecided, since the lowest states are too close to rank with confidence.", "The ground state's Fermi level lies about 1.4 eV above a gap of about 1.0 eV, with 4 electrons between them for every 46 atoms.", "The crystal comes out as a metal with its U, which suits insulators: a U favours moments, and an order of charges or orbitals that would open a gap can be missed."]}, "run_times": {"this_property": ["r²SCAN+U single point with band energies (46 atoms, 144 k-points, bands at 125 k-points, spin-polarised): 1.9 min on 16 vCPUs (AMD EPYC).", "BoltzTraP2, band interpolation and Boltzmann transport for one spin (46 atoms, 2 bands, 65 irreducible k-points): 2 s on 16 vCPUs (AMD EPYC).", "r²SCAN+U single point, 6 runs (spin-polarised): from 37 s (46 atoms, 96 k-points) to 19 min (92 atoms, 48 k-points) on 16 vCPUs, summing to 32 min.", "Together these used 9.2 vCPU-hours."]}}